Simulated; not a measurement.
{"formula": "RbK(O2)2", "space_group": "C2/m", "property": "effective masses", "method": {"name": "r²SCAN without spin–orbit coupling or phonons, as the bare bands' conductivity masses, averaged over each edge's carriers at 300 K", "program": "The DFT code and BoltzTraP2 26.3.1", "known_error": "We have no test on magnets or on bands as narrow as its holes', whose masses depend strongly on the functional, and whose real carriers often hop as small polarons."}, "notes": ["A carrier's mass is the harmonic mean over directions.", "The distance to the next band is the least at one k-point, among the states within 0.1 eV of the edge.", "A density-of-states mass is that of one band with both spins which would hold as many carriers.", "The moments are held in their order, which a real crystal may have lost at 300 K. Another order, even of nearly the same energy, can halve or double a heavy mass.", "Coordinates of k are in the reciprocal axes of the conventional cell.", "The remaining notes are on the crystal's structure and ground state.", "Where the moments lie on non-metals, the gap in r²SCAN can be far narrower than a hybrid functional's.", "r²SCAN can choose the wrong magnetic order, or give one to a crystal that really has none."], "caution": "Some of these results are doubtful; see the notes after them.", "structure": {"cell": {"a": 7.832, "b": 4.184, "c": 7.853, "beta": 121.98}, "sites": [["Rb", "2a", 0, 0, 0], ["K", "2d", 0, 0.5, 0.5], ["O", "4i", 0.1915, 0, 0.783], ["O", "4i", 0.2901, 0, 0.6872]], "relaxed_in": "r²SCAN", "starting_structure": "a calculated one from the Alexandria database"}, "values": {"electron_mass_mₑ": 1.7, "electron_masses_by_direction_mₑ": {"along [10−1]": 0.95, "along [101]": 2.3, "along b": 4.3}, "electron_density_of_states_mass_mₑ": 2.0, "effective_density_of_conduction_states_at_300_K_per_cm3": 7.4e+19, "conduction_bottom_at": "near k = (0, 0.49, 0)", "distance_to_the_next_conduction_band_of_its_spin_eV": 0.24, "distance_to_the_conduction_bottom_of_the_other_spin_eV": 4.12, "hole_mass_mₑ": 3.5, "hole_masses_by_direction_mₑ": {"at 3° from [10−1]": 2.5, "along b": 2.9, "at 3° from [101]": 10}, "hole_density_of_states_mass_mₑ": 2.7, "effective_density_of_valence_states_at_300_K_per_cm3": 1.1e+20, "valence_top_at": "zone-boundary point k = (1, 0, −1)", "distance_to_the_next_valence_band_of_its_spin_eV": 0.07, "distance_to_the_valence_top_of_the_other_spin_eV": 0.61}, "ground_state": {"method": "r²SCAN", "program": "dft", "energy_above_hull_meV_per_atom": 1, "magnetic_order": "ferromagnetic"}, "notes_on_the_results": {"notes": ["The gap of these bands, 0.13 eV, is well under HSE06's, 1.92, so their edges may be other states than the real ones, or have other shapes.", "The remaining notes are on the crystal's structure and ground state.", "The gap depends on the magnetic order: on the k-points of the final runs in r²SCAN, an order with opposed spins at +2.7 meV per O has a gap about 0.5 eV wider than the given order's."]}, "run_times": {"this_property": ["r²SCAN single point with band energies, 5 runs (6 atoms, 480 k-points, spin-polarised): from 15 s (bands at 320 k-points) to 26 s (bands at 261 k-points) on 16 vCPUs, summing to 1.8 min.", "BoltzTraP2, band interpolation and Boltzmann transport (6 atoms, 4 bands, 656 irreducible k-points): 14 s on 4 vCPUs (AMD EPYC).", "Together these used 29 vCPU-minutes."]}}